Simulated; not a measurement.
{"formula": "MoCrGa", "space_group": "I4mm", "property": "electric field gradients and quadrupole couplings", "method": {"name": "r²SCAN", "program": "dft", "known_error": "In our tests on 74 crystals, none a known magnet or with a U, 83 quadrupole couplings lay typically 10% from the measured ones, but small ones can be far off, and in four salts with nearly degenerate d orbitals Fe's Mössbauer splittings were mostly 1.6 to 3 times too large."}, "notes": ["The gradients are for atoms at rest. Vzz is the tensor's principal value of largest size. A coupling is the size of eQVzz/h, for the isotope's tabulated quadrupole moment Q (Stone, IAEA, INDC(NDS)-0833, 2021).", "The gradients are those of the magnetic state, whose order, uneven filling of the orbitals or slight distortion can give a site a gradient or an asymmetry that the structure's symmetry forbids. Where it makes a site's atoms differ, the largest is given. An NQR line leaves out the hyperfine field of that order, which would split it.", "The remaining notes are on the crystal's structure and ground state.", "r²SCAN puts the magnetic metals Cr, Fe and Co too low in energy beside many of their compounds, so one that has been made can seem unstable, most of all where that element is among its competing phases.", "r²SCAN can give a metal moments that are too large, or that the real one lacks, and can choose the wrong order."], "caution": "Some of these results are doubtful; see the notes after them.", "structure": {"cell": {"a": 3.145, "c": 8.64}, "sites": [["Mo", "2a", 0, 0, 0], ["Cr", "2a", 0, 0, 0.35], ["Ga", "2a", 0, 0, 0.6787]], "relaxed_in": "r²SCAN", "starting_structure": "a calculated one from the Alexandria database"}, "values": {"sites": {"Mo": {"Vzz_1e21_V_per_m2": -1.13, "asymmetry": 0.0, "isotope": "95Mo", "quadrupole_coupling_size_MHz": 0.603, "highest_NQR_line_MHz": 0.181}, "Cr": {"Vzz_1e21_V_per_m2": -1.8, "asymmetry": 0.0, "isotope": "53Cr", "quadrupole_coupling_size_MHz": 6.54, "highest_NQR_line_MHz": 3.27}, "Ga": {"Vzz_1e21_V_per_m2": -4.68, "asymmetry": 0.0, "Vzz_axis": "along c (along its bonds to Cr and Mo)", "isotope": "69Ga", "quadrupole_coupling_size_MHz": 19.3, "highest_NQR_line_MHz": 9.67}}}, "ground_state": {"method": "r²SCAN", "program": "dft", "energy_above_hull_meV_per_atom": 142, "magnetic_order": "antiferromagnetic"}, "notes_on_the_results": {"notes": ["By Löwdin's projections, Ga's p orbital along the axis of Vzz holds 0.89 electrons, and the two across it 0.77 each on average. These counts move charge from anions to cations, so they compare only between sites with like neighbours, and to about 0.03 electron. In our tests an imbalance of under 0.2 electron followed the gradient poorly.", "At Mo and Cr, a coarser mesh of k-points may change the gradient by up to a quarter, or by 0.04 × 10²¹ V/m² where it is small."]}, "run_times": {"this_property": ["r²SCAN single point with electric field gradients, 2 runs (6 atoms, spin-polarised): 25 s (2,000 k-points) and 50 s (4,536 k-points) on 16 vCPUs (Intel Xeon).", "r²SCAN single point (6 atoms, 968 k-points, spin-polarised): 59 s on 4 vCPUs (Intel Xeon).", "Together these used 24 vCPU-minutes."]}}